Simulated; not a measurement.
{"formula": "SmPd2Al3", "space_group": "P6/mmm", "property": "relaxed structure and ground state", "method": {"name": "OFR2", "program": "VASP 6.6.1", "in_general": "The crystal is relaxed with density functional theory in VASP, a plane-wave PAW code, using OFR2, a meta-GGA functional that takes the density's Laplacian in place of the orbitals' kinetic energy, with spin. DFT starts from a learned potential's guess (PET-MAD or PET-OMat) where that lies near the starting structure, and from the starting structure too where the guess goes far. A few collinear magnetic orders are tried wherever a moment survives, and the relaxation keeps the starting symmetry unless such an order lowers it. All this is at 0 K, for perfectly ordered crystals, without zero-point energy, spin–orbit coupling, a Hubbard U or long-range dispersion forces. VASP gives the energies, forces and stresses, and our own optimiser moves the atoms and the cell, with the stress corrected for the finite cutoff. In our tests 14 of 17 magnets with up to four atoms gave a result, for 4 to 38 core-hours each, and most larger ones hadn't after three hours on 16 CPUs. Its stress missed its energy's slope by enough to move the volumes of elemental H, Mn and Fe by 4 to 5%, and its forces on Zr were noisy by up to 0.08 eV/Å. Two elements that it doesn't take here converged in it to energies that seem too low by over 0.1 eV per atom, and a compound could do the same.", "caveats": ["Holding 4f in the core can leave false steps in formation energy against La and Lu, which keep it in the valence. We haven't measured them in OFR2. A frozen 4f shell overstates the lanthanides' contraction. In our r²SCAN tests against measured cells, insulators' volumes were typically 2% too large with Pr or Nd and 1 to 2% too small with Dy to Tm, against 0.5% too large with Y, La or Lu.", "In our tests this functional took one or more elements, which it isn't run on, to energies that seem too low by over 0.1 eV per atom. A compound could do the same.", "Our PAW files hold the 4f electrons of Sm in the core, as those of a trivalent ion, so its 4f moments and levels are left out unless a method treats that shell by name."]}, "notes": ["Sm is calculated as trivalent, with its 4f electrons held in the core, so their moment and levels are left out.", "Holding 4f in the core can leave false steps in formation energy against La and Lu, which keep it in the valence. We haven't measured them in OFR2. A frozen 4f shell overstates the lanthanides' contraction. In our r²SCAN tests against measured cells, insulators' volumes were typically 2% too large with Pr or Nd and 1 to 2% too small with Dy to Tm, against 0.5% too large with Y, La or Lu."], "structure": {"cell": {"a": 5.374, "c": 4.206}, "sites": [["Sm", "1a", 0, 0, 0], ["Pd", "2c", "1/3", "2/3", 0], ["Al", "3g", 0.5, 0, 0.5]], "relaxed_in": "OFR2", "starting_structure": "a measured one from the Crystallography Open Database", "before_relaxation": {"space_group": "P6/mmm", "cell": {"a": 5.413, "c": 4.2}, "sites": [["Sm", "1a", 0, 0, 0], ["Pd", "2c", "1/3", "2/3", 0], ["Al", "3g", 0.5, 0, 0.5]]}}, "values": {"volume_Å3_per_atom": 17.53, "density_g_per_cm3": 7.01, "formation_energy_eV_per_atom": -0.872, "band_gap_eV": 0.0, "magnetic_order_without_4f_moments": "none"}, "measured": ["Measured at an unlisted temperature: a = 5.413 Å and c = 4.200 Å (Physik (Berlin) 186, 661, 1993; COD 1522065). The relaxed volume is 1.3% smaller."], "notes_on_the_results": {"notes": ["Relaxed SmPd₂Al₃: space group P6/mmm, 6 atoms in the primitive cell, 17.53 Å³ per atom, 7.01 g/cm³", "Neighbours: Sm has 6 Pd at 3.10 Å and 12 Al at 3.41 Å. Pd has 6 Al at 2.61 Å, 3 Sm at 3.10 Å and 3 Pd at 3.10 Å. Al has 4 Pd at 2.61 Å, 4 Al at 2.69 Å and 4 Sm at 3.41 Å [icosahedron].", "Formation energy: −0.872 eV per atom, from rhombohedral Sm (space group R-3m), fcc Pd (space group Fm-3m, ferromagnetic in OFR2, unlike the real metal) and fcc Al (space group Fm-3m).", "Magnetism: no moments. No lower state came from starting with parallel spins. Sm's 4f moment is left out, since its 4f electrons are held in the core.", "Band gap (OFR2): none, so it is a metal. The density of states at the Fermi level, averaged over about 0.1 eV, is 0.42 per eV per atom."]}, "run_times": {"this_calculation": ["The learned potential PET-OMat, first guess at the structure, which DFT may not use (6 atoms): 8 s on 4 vCPUs (AMD EPYC).", "VASP, OFR2 single point, 4 runs (6 atoms): from 57 s (288 k-points, light settings) to 3.6 min (640 k-points) on 4 vCPUs (Intel Xeon), summing to 11 min.", "The learned potential PET-OMat, finite-difference Hessian to precondition DFT's relaxation, 2 runs (6 atoms): 8 to 10 s each on 4 vCPUs (AMD EPYC).", "VASP, OFR2 relaxation, 2 runs (6 atoms): 3.4 min (640 k-points, 3 steps) and 4.2 min (252 k-points, 4 steps) on 16 vCPUs (AMD EPYC).", "VASP, OFR2 single point with band energies (6 atoms, 640 k-points, bands at 116 k-points): 2.1 min on 16 vCPUs (Intel Xeon).", "Together these used 3.3 vCPU-hours."]}}